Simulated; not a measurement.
{"formula": "Ca3Pt2Ga2", "space_group": "Pbcm", "property": "vacancy", "of": {"defect": "Ca vacancy", "site": ["Ca", "8e", 0.3571, 0.6067, 0.5984], "charge": 0}, "method": {"name": "r²SCAN supercell, relaxed in a fixed cell", "program": "dft", "known_error": "In 25 pure metals the vacancy's energy was 0.3 eV from the measured one on average and up to 1.1 eV off; no alloy or metallic compound was checked, and of magnetic compounds only two oxides, whose O vacancies were 0.3 and 0.9 eV too high."}, "notes": ["It is in a supercell of 56 atoms that repeats every 9.8 Å.", "In the compound the chemical potential of Ca is at most its element's, and wherever it is lower, the vacancy costs less by as much.", "An element's sites are numbered in the order in which the structure lists them.", "The values leave out spin–orbit coupling."], "values": {"formation_energy_with_its_atom_put_in_its_element_eV": 2.43, "the_same_with_no_atom_moved_eV": 2.71, "element_as": "fcc Ca (space group Fm-3m)", "change_of_net_moment_muB": 0.0}, "structure": {"cell": {"a": 5.76, "b": 7.873, "c": 13.784}, "sites": [["Ca", "4d", 0.1304, 0.2422, 0.25], ["Ca", "8e", 0.3571, 0.6067, 0.5984], ["Pt", "8e", 0.1386, 0.5306, 0.0934], ["Ga", "4c", 0.1192, 0.25, 0], ["Ga", "4d", 0.3552, 0.5904, 0.25]], "relaxed_in": "r²SCAN", "starting_structure": "a calculated one from the Materials Project"}, "ground_state": {"method": "r²SCAN", "program": "dft", "energy_above_hull_meV_per_atom": 0, "magnetic_order": "none"}, "notes_on_the_results": {"notes": ["Of the sites that DFT relaxed, the cheapest is Ca2.", "Relaxing moves the nearest atoms: 4 Pt by 0.07 Å outwards on average; 5 Ga by between 0.05 Å inwards and 0.05 Å outwards; 1 Ca by 0.28 Å inwards.", "A learned potential (PET-OMat) gave DFT its first guesses, and found no other low minimum by pushing the atoms around this vacancy. Also relaxed: Ca1, 0.18 eV higher (its largest move is Ga's 0.30 Å). That comparison is only on the relaxation's coarser k-points."]}, "run_times": {"this_property": ["The learned potential PET-OMat, relaxations of a supercell with a vacancy (55 atoms, 2 defect positions): 27 s on 16 vCPUs (AMD EPYC).", "r²SCAN relaxation in a fixed cell, 3 runs (16 k-points): from 42 s (56 atoms, 4 steps) to 98 s (55 atoms, 5 steps) on 16 vCPUs, summing to 3.5 min.", "r²SCAN single point, 7 runs (55 atoms): from 25 s (16 k-points) to 8.2 min (144 k-points) on 16 vCPUs, summing to 28 min.", "r²SCAN single point, 2 runs (28 atoms): 34 s (32 k-points) and 2.5 min (288 k-points) on 4 vCPUs (Intel Xeon 6975P-C).", "Together these used 8.7 vCPU-hours.", "Its runs, timed or not, include those on the perfect crystal, but not any shared ones behind its element's energy."]}}